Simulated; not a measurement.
{"material": "amorphous SiO₂/largely crystalline HfO₂ with an oxide layer of 50% Hg and 50% Sn", "family": "dipole layers between amorphous silica and largely crystalline hafnia", "design": {"dopant": "Hg", "codopant": "Sn", "share": 50}, "added_cations_1e14_per_cm2": {"Hg": 3.63, "Sn": 3.63}, "method": "Learned potentials made this structure. NEP89 quenched the two films, and PET-MAD relaxed them, and then, with every mass set to 25 u, melted the middle of the stack at 5000 K, held it at 3200 K for 4.5 ps, cooled it to 1400 K in 9 ps and then to 100 K, and relaxed it. r²SCAN at 500 eV (PAW, Γ point, dipole correction) then relaxed it for up to 12 steps, towards 0.12 eV/Å. Atoms tagged 0 stayed where the potentials put them, and those tagged 2 moved as one body. The undoped stacks' and crystalline oxides' values were calculated beforehand in the DFT code, with the same PAW files. A threshold shift is the vacuum step of a blank, which is the same stack with a layer of HfO₂, less this stack's.", "check_against_measurements": "This method missed its check: for six elements, differences between mean shifts were 0.32 V off, where 0.25 was allowed and predicting no change gives 0.44. That supports a large change's direction, and not its size. The other quantities are unchecked. No measured shift was compared for Hg. No measured shift was compared for Sn.", "limits": "There is no silicon channel, gate metal or fixed charge, and the layer was put at the interface by hand. The potentials have no explicit long-range electrostatics. PET-MAD's energies favour large dipoles more than r²SCAN's do, so it probably exaggerates differences between layers. The slab's free faces can set its gap. The melt's height is fixed by an assumed volume for each oxide, which the added thickness mostly repeats.", "note": "This is one small glass. Its step scatters from glass to glass by 0.6 to 1.2 V, depending on the layer, so only the mean of many is a prediction. A state's shares are as the DFT code divides it among the atoms, and another division would give other shares.", "zero_of_the_shifts": "The blank only adds HfO₂ to HfO₂, which should shift nothing, yet its vacuum step lies 0.26 ± 0.05 V from that of the stack with no layer, for an unknown cause. So the zero of these shifts is unsure by about that much, and those from the blank were mostly more negative than the measured ones.", "threshold_shift_of_all_cells_V": {"mean": -0.387, "standard_error": 0.074, "cells": 104, "mean_from_the_stack_with_no_layer": -0.126}, "r2SCAN": {"vacuum_step_hafnia_less_silica_eV": -0.919, "slab_gap_eV": 1.546, "highest_filled_state_shares": {"O": 0.95, "Si": 0.0, "Hf": 0.05, "Sn": 0.0, "Hg": 0.0}, "lowest_empty_state_shares": {"O": 0.48, "Si": 0.02, "Hf": 0.01, "Sn": 0.02, "Hg": 0.46}, "threshold_shift_V": 0.372, "largest_force_left_eV_per_angstrom": 0.332, "dopants": {"Hg": {"effective_coordination_number": 2.34, "oxygen_bond_angstrom": 2.094, "share_of_its_oxygens_on_Si": 0.62, "share_of_its_oxygens_on_Hf": 0.25}, "Sn": {"effective_coordination_number": 4.98, "oxygen_bond_angstrom": 2.039, "share_of_its_oxygens_on_Si": 0.22, "share_of_its_oxygens_on_Hf": 0.67}}, "Si_O_Si_bridges": 41, "oxygens_on_one_Si": 14, "O_O_bonds": 0}, "structure_from_the_learned_potentials": {"cell_angstrom": [10.5, 10.5, 29.0], "elements": "O O Si Si O O O O O Si O O O Si Si Si O O Si O Si O O Si O Si O Si O O O O O O O Si Si O Si O Si Si Si O O O Si Si O Si O O O O Si O O Si O O O O O O Si O O O O O Si O Hf O O O O Hf Hf Hf O O O O O Hf O Hf O Hf O O O O Hf Hf O O Hf O O O Hf Hf Hf O O O O Hf O O Hf O O Hf Hf O O O O O O O O Hf O Hf O O O O Hf O O O Hf Hf O Hf O O Hf O Sn Hg Hg O Hg Sn O O O O O Sn Sn O O Hg O O O O", "tags": "01011100010100111110101100111011011000000010000101000001101110110101001122121222111121212111222212121112122211222112112212211112111212212221121211111111111111111111", "positions_angstrom": [[4.548, 9.423, 6.255], [9.861, 3.521, 9.289], [1.286, 8.733, 8.864], [0.441, 2.384, 9.765], [4.17, 3.009, 10.668], [3.653, 0.373, 10.337], [8.358, 1.677, 8.425], [8.595, 7.397, 7.718], [8.01, 4.345, 7.53], [4.016, 6.634, 10.224], [7.079, 8.586, 5.765], [10.333, 1.202, 10.644], [4.397, 6.359, 8.642], [4.321, 5.8, 7.145], [2.892, 9.575, 10.96], [10.014, 1.192, 16.275], [8.749, 8.675, 9.967], [6.477, 6.281, 13.44], [9.457, 6.174, 11.924], [0.946, 1.65, 8.407], [9.341, 7.341, 9.208], [2.76, 8.645, 8.176], [5.948, 1.358, 9.664], [2.893, 3.452, 14.141], [8.089, 6.135, 5.539], [7.242, 4.876, 6.186], [6.707, 8.538, 11.805], [4.348, 1.699, 9.737], [0.351, 0.546, 13.163], [6.336, 0.711, 5.283], [3.52, 8.146, 10.506], [2.965, 5.43, 10.445], [6.229, 2.314, 7.322], [9.09, 7.732, 12.375], [2.871, 4.14, 12.665], [0.662, 1.818, 6.796], [0.393, 9.435, 6.189], [3.767, 2.085, 8.257], [6.037, 2.273, 5.725], [2.039, 2.406, 6.22], [8.977, 3.139, 7.994], [6.831, 1.205, 8.323], [9.715, 1.006, 12.129], [0.237, 0.528, 5.89], [6.647, 10.227, 7.702], [4.456, 2.57, 5.584], [3.451, 2.866, 6.839], [8.267, 8.855, 11.526], [1.895, 8.942, 5.747], [2.895, 3.954, 11.088], [9.952, 2.892, 6.711], [6.951, 3.549, 5.213], [3.434, 4.455, 7.122], [9.718, 8.455, 5.596], [8.378, 7.651, 6.131], [1.598, 3.166, 10.543], [8.739, 5.201, 13.052], [3.227, 8.516, 6.602], [8.55, 10.363, 12.017], [0.564, 5.985, 12.098], [9.112, 2.478, 12.482], [3.613, 6.975, 6.275], [1.581, 3.976, 14.952], [5.123, 6.548, 11.405], [6.135, 9.835, 6.204], [9.025, 6.139, 10.308], [0.512, 7.299, 9.04], [4.271, 6.66, 16.196], [0.296, 9.447, 7.802], [5.799, 5.492, 6.579], [5.774, 7.46, 12.618], [1.418, 9.514, 10.252], [1.577, 0.089, 22.257], [5.412, 8.843, 21.778], [6.663, 3.649, 19.977], [0.209, 0.093, 23.73], [1.376, 7.41, 19.98], [9.414, 1.839, 23.357], [1.576, 7.089, 22.256], [9.414, 8.838, 23.36], [6.908, 7.363, 16.257], [3.532, 10.082, 15.664], [9.332, 10.162, 16.576], [9.497, 7.02, 15.194], [5.457, 7.092, 23.736], [5.033, 9.142, 19.628], [8.269, 0.089, 23.786], [2.539, 7.218, 18.325], [2.689, 1.839, 21.974], [8.2, 3.466, 18.474], [1.416, 3.412, 20.111], [1.072, 0.775, 15.971], [0.21, 7.092, 23.731], [8.269, 3.59, 23.784], [4.162, 8.838, 23.361], [6.826, 7.089, 22.262], [4.273, 3.932, 14.807], [0.162, 5.345, 21.773], [0.201, 1.813, 19.597], [7.937, 1.84, 21.974], [9.263, 3.133, 19.968], [1.851, 1.75, 18.188], [5.028, 5.453, 19.784], [1.577, 3.589, 22.256], [2.809, 3.45, 18.665], [8.268, 7.088, 23.787], [5.458, 0.091, 23.735], [7.938, 5.34, 21.973], [4.17, 7.289, 19.888], [2.688, 0.047, 17.437], [7.94, 8.839, 21.974], [5.458, 3.591, 23.736], [4.161, 5.339, 23.362], [6.6, 8.81, 18.46], [9.23, 0.056, 19.382], [4.162, 1.838, 23.363], [2.034, 0.09, 14.147], [6.746, 6.789, 20.1], [0.162, 8.844, 21.774], [5.411, 5.344, 21.779], [3.264, 5.365, 18.472], [0.209, 3.591, 23.729], [3.016, 3.59, 23.784], [3.857, 8.771, 17.837], [5.995, 5.446, 18.038], [5.497, 1.954, 19.554], [4.114, 0.463, 19.0], [6.826, 0.088, 22.263], [6.388, 0.179, 20.191], [1.235, 9.216, 17.919], [4.134, 3.479, 20.115], [3.017, 0.089, 23.785], [7.542, 6.864, 18.215], [0.162, 1.844, 21.772], [2.69, 8.84, 21.97], [1.252, 0.066, 20.186], [9.413, 5.339, 23.358], [6.825, 3.59, 22.262], [5.41, 1.845, 21.778], [5.045, 8.472, 15.811], [7.006, 1.734, 18.108], [3.016, 7.089, 23.784], [0.074, 8.992, 19.681], [2.689, 5.34, 21.972], [10.441, 8.191, 16.487], [10.445, 3.393, 13.863], [7.072, 3.239, 13.372], [9.776, 2.088, 17.671], [6.594, 1.21, 14.908], [7.769, 10.356, 17.93], [6.969, 4.498, 15.625], [6.41, 10.11, 16.278], [9.273, 8.076, 18.25], [1.191, 6.751, 17.029], [2.775, 9.653, 12.54], [5.065, 4.785, 16.365], [7.821, 6.132, 14.832], [2.898, 1.848, 13.94], [1.173, 8.756, 14.947], [1.087, 7.249, 13.584], [5.035, 8.308, 13.816], [4.535, 3.094, 17.553], [9.105, 1.924, 15.199], [8.688, 5.292, 17.977]]}, "structure_after_r2SCAN": {"cell_angstrom": [10.5, 10.5, 29.0], "elements": "O O Si Si O O O O O Si O O O Si Si Si O O Si O Si O O Si O Si O Si O O O O O O O Si Si O Si O Si Si Si O O O Si Si O Si O O O O Si O O Si O O O O O O Si O O O O O Si O Hf O O O O Hf Hf Hf O O O O O Hf O Hf O Hf O O O O Hf Hf O O Hf O O O Hf Hf Hf O O O O Hf O O Hf O O Hf Hf O O O O O O O O Hf O Hf O O O O Hf O O O Hf Hf O Hf O O Hf O Sn Hg Hg O Hg Sn O O O O O Sn Sn O O Hg O O O O", "tags": "01011100010100111110101100111011011000000010000101000001101110110101001122121222111121212111222212121112122211222112112212211112111212212221121211111111111111111111", "positions_angstrom": [[4.548, 9.423, 6.255], [9.864, 3.509, 9.298], [1.286, 8.733, 8.864], [0.429, 2.361, 9.765], [4.144, 2.874, 10.716], [3.701, 0.257, 10.23], [8.358, 1.677, 8.425], [8.595, 7.397, 7.718], [8.01, 4.345, 7.53], [4.031, 6.548, 10.21], [7.079, 8.586, 5.765], [10.283, 1.181, 10.633], [4.397, 6.359, 8.642], [4.321, 5.8, 7.145], [2.941, 9.495, 10.903], [10.334, 0.961, 16.276], [8.834, 8.668, 9.983], [6.818, 6.174, 13.141], [9.634, 6.122, 11.79], [0.946, 1.65, 8.407], [9.359, 7.331, 9.176], [2.76, 8.645, 8.176], [5.965, 1.352, 9.67], [3.126, 3.274, 14.114], [8.089, 6.135, 5.539], [7.242, 4.876, 6.186], [6.796, 8.511, 11.758], [4.356, 1.633, 9.709], [0.586, 0.596, 13.115], [6.336, 0.711, 5.283], [3.469, 8.023, 10.494], [3.037, 5.303, 10.442], [6.229, 2.314, 7.322], [9.179, 7.619, 12.364], [2.909, 4.053, 12.696], [0.662, 1.818, 6.796], [0.393, 9.435, 6.189], [3.767, 2.085, 8.257], [6.037, 2.273, 5.725], [2.039, 2.406, 6.22], [8.977, 3.139, 7.994], [6.831, 1.205, 8.323], [9.846, 0.902, 12.158], [0.237, 0.528, 5.89], [6.647, 10.227, 7.702], [4.456, 2.57, 5.584], [3.451, 2.866, 6.839], [8.371, 8.78, 11.539], [1.895, 8.942, 5.747], [2.907, 3.854, 11.11], [9.952, 2.892, 6.711], [6.951, 3.549, 5.213], [3.434, 4.455, 7.122], [9.718, 8.455, 5.596], [8.378, 7.651, 6.131], [1.559, 3.103, 10.628], [9.119, 5.094, 12.982], [3.227, 8.516, 6.602], [8.72, 10.224, 12.176], [0.75, 6.039, 11.808], [9.115, 2.351, 12.517], [3.613, 6.975, 6.275], [1.816, 3.648, 15.006], [5.195, 6.488, 11.332], [6.135, 9.835, 6.204], [9.042, 6.104, 10.245], [0.512, 7.299, 9.04], [4.558, 6.444, 16.278], [0.296, 9.447, 7.802], [5.799, 5.492, 6.579], [5.93, 7.34, 12.512], [1.431, 9.493, 10.269], [2.158, -0.238, 22.121], [5.993, 8.517, 21.641], [7.163, 3.36, 19.865], [0.789, -0.234, 23.593], [1.953, 7.113, 19.777], [9.995, 1.512, 23.221], [2.157, 6.762, 22.119], [9.995, 8.511, 23.223], [7.188, 7.134, 16.084], [3.781, 9.864, 15.58], [9.572, 9.993, 16.59], [9.819, 6.766, 15.166], [6.038, 6.765, 23.6], [5.453, 8.833, 19.547], [8.85, -0.238, 23.649], [3.077, 6.862, 18.077], [3.27, 1.512, 21.837], [8.706, 3.225, 18.437], [1.944, 3.11, 20.01], [1.343, 0.587, 15.88], [0.79, 6.765, 23.594], [8.849, 3.263, 23.648], [4.742, 8.511, 23.224], [7.406, 6.763, 22.126], [4.503, 3.833, 14.729], [0.742, 5.018, 21.636], [0.695, 1.531, 19.531], [8.518, 1.513, 21.837], [9.798, 2.899, 19.906], [2.266, 1.5, 18.053], [5.585, 5.119, 19.673], [2.157, 3.263, 22.12], [3.294, 3.122, 18.584], [8.849, 6.762, 23.65], [6.038, -0.236, 23.598], [8.518, 5.014, 21.836], [4.717, 6.948, 19.684], [3.092, -0.2, 17.41], [8.52, 8.512, 21.837], [6.038, 3.264, 23.6], [4.742, 5.012, 23.226], [7.004, 8.45, 18.368], [9.795, -0.212, 19.417], [4.742, 1.511, 23.226], [2.289, -0.008, 14.11], [7.326, 6.385, 19.918], [0.743, 8.517, 21.637], [5.992, 5.017, 21.642], [3.785, 5.001, 18.273], [0.789, 3.264, 23.592], [3.597, 3.263, 23.648], [4.265, 8.556, 17.753], [6.495, 5.072, 17.855], [5.989, 1.668, 19.441], [4.588, 0.199, 18.962], [7.407, -0.238, 22.126], [6.977, -0.15, 19.986], [1.619, 8.969, 17.726], [4.657, 3.172, 19.995], [3.598, -0.238, 23.648], [8.002, 6.551, 18.022], [0.742, 1.517, 21.635], [3.271, 8.513, 21.833], [1.842, -0.264, 20.013], [9.994, 5.012, 23.222], [7.406, 3.263, 22.126], [5.991, 1.518, 21.642], [5.302, 8.27, 15.764], [7.527, 1.467, 18.008], [3.596, 6.762, 23.647], [0.646, 8.661, 19.577], [3.27, 5.013, 21.835], [10.862, 7.9, 16.399], [10.706, 3.459, 13.745], [7.602, 3.146, 13.645], [10.206, 1.89, 17.611], [7.598, 0.629, 15.22], [8.219, 10.047, 18.2], [7.157, 4.372, 15.266], [6.583, 9.825, 16.317], [9.7, 7.826, 18.165], [1.637, 6.476, 16.858], [2.932, 9.553, 12.487], [5.312, 4.534, 16.339], [8.09, 6.119, 14.595], [3.251, 1.691, 13.846], [1.386, 8.622, 14.794], [1.288, 7.232, 13.334], [5.202, 8.044, 13.788], [4.993, 2.738, 17.404], [9.398, 1.732, 15.166], [9.163, 4.998, 17.75]]}, "run_times": ["melt and quench of 2 cells with the learned potential PET-MAD, 64 runs (164 atoms): 2,399 to 5,592 s each on 4 vCPUs (AMD EPYC, Intel Xeon).", "r²SCAN relaxation, 123 runs (164 atoms): 128 to 1,615 s each on 16 vCPUs (AMD EPYC, Intel Xeon).", "HSE06 single point, 4 runs (164 atoms): 412 to 1,012 s each on 16 vCPUs (AMD EPYC, Intel Xeon)."]}